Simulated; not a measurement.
{"formula": "RbKSc2Br8", "space_group": "R-3", "property": "relaxed structure and formation energy", "method": {"name": "r²SCAN+rVV10", "program": "dft"}, "notes": ["A learned potential took the relaxation's first steps, and DFT finished it. No distortion of lower symmetry was looked for, except any that an order of spins or orbitals brings, so the crystal may be unstable against one.", "The hull is built from a list of measured and predicted phases of these elements, in the same method. Most of those were relaxed by a learned potential and then loosely by DFT, which in a few left the potential's cell as it was.", "In our tests the cohesive energies of 22 transition metals missed by 0.4 eV per atom on average, and a compound carries its elements' errors in proportion.", "A label such as Br1 counts that element's sites, in the structure's order.", "The formation energy is relative to bcc Rb, bcc K, hcp Sc (ferromagnetic in r²SCAN+rVV10, unlike the real metal; the moments lower that metal by about 40 meV per Sc atom) and solid Br₂.", "Our list of phases has no other structure of this formula, so none was compared.", "The gap of a halide in r²SCAN+rVV10 is typically 25 to 35% too narrow, by our tests."], "structure": {"cell": {"a": 7.251, "c": 28.715}, "sites": [["Rb", "3a", 0, 0, 0], ["K", "3b", 0, 0, 0.5], ["Sc", "6c", 0, 0, 0.2552], ["Br", "6c", 0, 0, 0.3413], ["Br", "18f", 0.0175, 0.3867, 0.5623]], "relaxed_in": "r²SCAN+rVV10", "before_relaxation": {"source": "a calculated one from the Alexandria database", "space_group": "R-3", "cell": {"a": 7.501, "c": 30.081}, "sites": [["Rb", "3a", 0, 0, 0], ["K", "3b", 0, 0, 0.5], ["Sc", "6c", 0, 0, 0.2554], ["Br", "6c", 0, 0, 0.3379], ["Br", "18f", 0.007, 0.3816, 0.5636]]}}, "values": {"formation_energy_eV_per_atom": -1.877, "energy_above_hull_meV_per_atom": 114, "cohesive_energy_eV_per_atom": 3.71, "band_gap_eV": 4.28, "gap_is_direct": false, "least_direct_gap_eV": 4.3, "density_g_per_cm3": 3.25, "volume_Å3_per_atom": 36.32, "magnetic_order": "none", "dimensions_of_bonding": 3, "is_polar": false, "nearest_neighbours_Å": {"Sc–Br": 2.47, "K–Br": 3.28, "Rb–Br": 3.7}, "neighbours": {"Rb": "12 Br (6 at 3.70 and 6 at 4.19 Å) [RbBr₁₂ cuboctahedron]", "K": "6 Br at 3.28 Å [KBr₆ octahedron]", "Sc": "4 Br (1 at 2.47 and 3 at 2.49 Å) [ScBr₄ tetrahedron]", "Br1": "1 Sc at 2.47 Å and 3 Rb at 4.19 Å", "Br2": "1 Sc at 2.49 Å, 1 K at 3.28 Å and 1 Rb at 3.70 Å"}, "lowest_mixture_of_other_formulas": [{"formula": "Rb3Sc2Br9", "space_group": "P6_3/mmc", "share_of_atoms": 0.389, "formation_energy_eV_per_atom": -2.017, "structure_is_from": "the Materials Project"}, {"formula": "ScBr3", "space_group": "R-3", "share_of_atoms": 0.333, "formation_energy_eV_per_atom": -1.954, "structure_is_by_analogy": true}, {"formula": "K3ScBr6", "space_group": "P2_1/c", "share_of_atoms": 0.278, "formation_energy_eV_per_atom": -2.0, "structure_is_by_analogy": true}], "energy_above_that_mixture_meV_per_atom": 114}, "notes_on_the_results": {"notes": ["No moments survive from a start with parallel spins.", "The band gap is indirect, from a point near k = (0.12, 0.31, 1.16) to a point near k = (0.33, 0.34, 0.36). At their nearest, the two edges' k-points lie 0.23 Å⁻¹ apart. The least direct gap lies at a point near k = (0.26, 0.3, 1.24). Here k is in the reciprocal axes of the conventional cell."], "on_the_method": {"known_error": "On compounds with a large volume per atom in our tests, it missed measured formation enthalpies by 0.06 eV per atom and volumes by 1.7% on average. Its competing phases and elements may have used any of our builds. Put on one zero, their energies agreed within 0.13 meV per atom in nine of ten, but about one magnetic run in fifty ended in another state."}}, "run_times": {"relaxation_and_ground_state": ["The learned potential PET-MAD, first guess at the structure, which DFT may not use (12 atoms): 12 s on 4 vCPUs (Intel Xeon).", "r²SCAN+rVV10 single point (12 atoms, 25 k-points, spin-polarised): 21 s on 4 vCPUs (Intel Xeon).", "r²SCAN+rVV10 relaxation, 2 runs (12 atoms): 6 s (81 k-points, 2 steps) and 9 s (25 k-points, 7 steps) on 16 vCPUs (Intel Xeon).", "r²SCAN+rVV10 single point with band energies, 3 runs (12 atoms, 25 k-points): from 7 s (bands at 30 k-points) to 9 s (bands at 39 k-points) on 16 vCPUs (Intel Xeon), summing to 25 s.", "Together these used 13 vCPU-minutes."]}}